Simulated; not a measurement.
{"material": "amorphous SiO₂/largely crystalline HfO₂ with an oxide layer of Dy, at 3.6×10¹⁴ cations/cm²", "family": "thinner and thicker dipole layers between amorphous silica and largely crystalline hafnia", "design": {"dopant": "Dy", "codopant": null, "share": 50, "cations": 4}, "added_cations_1e14_per_cm2": {"Dy": 3.63}, "method": "Learned potentials made this structure. NEP89 quenched the two films, and PET-MAD relaxed them, and then, with every mass set to 25 u, melted the middle of the stack at 5000 K, held it at 3200 K for 4.5 ps, cooled it to 1400 K in 9 ps and then to 100 K, and relaxed it. r²SCAN in our DFT code at 500 eV (PAW, Γ point, dipole correction) then relaxed it for up to 12 steps, towards 0.12 eV/Å. Atoms tagged 0 stayed where the potentials put them, and those tagged 2 moved as one body. The undoped stacks' and crystalline oxides' values were calculated beforehand in our DFT code, with the same PAW files. A threshold shift is the vacuum step of a blank, which is the same stack with a layer of HfO₂, less this stack's. The learned potential is poor for open 4f shells, so it melted Y in place of Dy, and only the DFT relaxation tells the two apart. There Dy is trivalent, with its 4f electrons held in the core, so their levels are left out of the gap. The blank's layer has as many cations as this one. What HSE06 adds to the blank is taken from a blank with eight. No cell was tested for whether bonds still join the silica to the hafnia.", "check_against_measurements": "At this dose the method failed its check. With La, Al and Y, mean shifts from the blank were 0.165 V off, where predicting no shift gives 0.166, though the three came out in the measured order. From the stack with no layer, which wasn't the check's zero, they were 0.05 V off. The measured values were interpolated or scaled from other doses, and the other elements and quantities are unchecked at this one. Measured with Dy alone, in other stacks: about −0.25 V from a 1 nm cap, of which an unknown share reached the interface (Van Elshocht et al., Journal of Vacuum Science and Technology B 27, 209, 2009).", "limits": "There is no silicon channel, gate metal or fixed charge, and the layer was put at the interface by hand. The potentials have no explicit long-range electrostatics. PET-MAD's energies favour large dipoles more than r²SCAN's do, so it probably exaggerates differences between layers. The slab's free faces can set its gap. The melt's height is fixed by an assumed volume for each oxide, which the added thickness mostly repeats.", "note": "This is one small glass. Its step scatters from glass to glass by 0.6 to 1.2 V, depending on the layer, so only the mean of many is a prediction. A state's shares are as our DFT code divides it among the atoms, and another division would give other shares.", "caution": "Some of these results are doubtful; see the notes after them.", "zero_of_the_shifts": "The blank only adds HfO₂ to HfO₂, which should shift nothing, yet its vacuum step lies 0.21 ± 0.05 V from that of the stack with no layer, for an unknown cause. So the zero of these shifts is unsure by about that much, and those from the blank were mostly more negative than the measured ones. This layer's mean shift is negative from the blank and positive from the stack with no layer, so the calculation doesn't show which way it moves a threshold.", "threshold_shift_of_all_cells_V": {"mean": -0.096, "standard_error": 0.072, "cells": 127, "mean_from_the_stack_with_no_layer": 0.116}, "r2SCAN": {"vacuum_step_hafnia_less_silica_eV": -0.265, "slab_gap_eV": 4.078, "highest_filled_state_shares": {"O": 0.95, "Si": 0.0, "Hf": 0.05, "Dy": 0.0}, "lowest_empty_state_shares": {"O": 0.64, "Si": 0.1, "Hf": 0.14, "Dy": 0.13}, "threshold_shift_V": -1.198, "largest_force_left_eV_per_angstrom": 0.113, "dopants": {"Dy": {"effective_coordination_number": 4.92, "oxygen_bond_angstrom": 2.255, "share_of_its_oxygens_on_Si": 0.21, "share_of_its_oxygens_on_Hf": 0.89}}, "Si_O_Si_bridges": 43, "oxygens_on_one_Si": 10, "O_O_bonds": 0}, "structure_from_the_learned_potentials": {"cell_angstrom": [10.5, 10.5, 28.0], "elements": "O Si O Si O O Si Si O Si O Si O O O O Si O O O O Si Si O O O Si O O O O O Si O O O O Si O O O O Si O O Si Si Si O O O Si O O Si O O O O O O Si Si O O O O O Si Si Si Si O O O O O Hf O Hf O Hf O O O O Hf O O O Hf O O O Hf Hf O O O O O Hf O O O Hf O O O O O Hf Hf Hf Hf Hf Hf O O Hf O O O O Hf Hf O Hf O O Hf O Hf O O O O Hf Hf Hf O O O O Dy O O O Dy O Dy Dy O O", "tags": "1100011110000011101010000110011010101000100101000000110010011111111111001212111211112212122112111112212212221221121221222122121222221111221212111111111111", "positions_angstrom": [[3.993, 7.261, 13.212], [6.796, 2.289, 11.285], [5.775, 4.204, 5.63], [0.482, 7.724, 6.274], [7.397, 4.171, 7.64], [2.573, 3.697, 10.067], [5.669, 10.186, 11.128], [4.078, 6.678, 11.696], [3.815, 2.417, 16.333], [7.151, 4.893, 6.194], [1.87, 5.605, 8.509], [2.647, 4.184, 8.52], [4.549, 8.046, 6.532], [10.038, 4.964, 7.505], [6.906, 2.588, 9.716], [7.383, 5.236, 10.068], [6.495, 6.542, 9.836], [0.224, 9.252, 5.729], [7.651, 7.673, 9.769], [6.677, 8.81, 7.644], [5.558, 1.255, 11.521], [1.114, 0.074, 6.182], [10.056, 5.0, 5.874], [2.691, 8.866, 8.435], [0.391, 0.531, 7.55], [2.805, 2.694, 12.442], [2.637, 4.102, 11.633], [0.072, 7.45, 7.849], [1.223, 1.496, 5.401], [10.043, 6.017, 9.922], [10.101, 10.37, 12.018], [8.544, 4.627, 5.37], [2.971, 8.915, 10.025], [0.797, 4.043, 5.394], [6.507, 3.612, 12.16], [3.434, 2.932, 5.685], [6.885, 10.1, 10.049], [5.918, 7.465, 7.163], [4.088, 4.281, 7.784], [10.306, 6.548, 5.392], [6.466, 5.729, 13.892], [8.363, 1.619, 7.735], [0.286, 5.98, 8.53], [9.381, 3.784, 11.081], [2.669, 10.062, 6.235], [1.601, 2.037, 13.311], [9.507, 0.617, 8.358], [7.537, 9.067, 8.99], [5.611, 6.534, 8.455], [2.092, 7.518, 6.222], [8.942, 9.605, 8.462], [4.738, 3.371, 6.588], [8.129, 1.561, 11.876], [9.871, 1.251, 9.842], [7.131, 2.637, 8.125], [1.788, 3.089, 7.647], [8.896, 5.909, 12.212], [5.706, 2.26, 7.358], [6.842, 6.506, 6.226], [5.845, 3.239, 14.695], [3.082, 7.409, 10.654], [9.661, 1.329, 11.439], [6.718, 4.108, 13.68], [5.618, 6.902, 11.172], [3.916, 5.079, 11.746], [1.818, 9.735, 10.809], [5.873, 9.374, 12.516], [4.364, 9.675, 10.333], [1.059, 9.725, 12.252], [8.86, 5.266, 10.728], [1.808, 2.898, 6.01], [3.081, 8.616, 6.87], [0.298, 3.86, 17.275], [2.048, 8.881, 22.626], [5.642, 2.406, 18.181], [5.549, 8.879, 22.622], [2.27, 8.7, 15.433], [2.141, 3.729, 16.494], [0.58, 7.882, 17.95], [3.8, 2.482, 22.188], [2.213, 2.594, 18.245], [3.767, 1.359, 18.314], [7.17, 10.35, 16.902], [9.056, 6.672, 16.933], [3.802, 3.951, 20.798], [7.301, 3.95, 20.807], [6.088, 7.798, 13.736], [2.058, 6.438, 22.571], [3.964, 4.93, 16.826], [0.298, 3.954, 20.81], [7.298, 2.477, 22.193], [1.666, 5.784, 16.302], [5.428, 10.409, 18.94], [9.048, 6.437, 22.578], [3.777, 6.146, 18.469], [1.892, 9.227, 17.397], [3.795, 10.404, 16.823], [6.939, 7.895, 17.972], [5.256, 8.734, 15.26], [2.052, 3.63, 22.618], [7.303, 1.225, 20.607], [5.543, 9.166, 17.327], [3.807, 6.479, 20.612], [0.291, 1.228, 20.612], [0.332, 10.418, 16.911], [5.552, 5.068, 21.095], [0.296, 9.2, 20.813], [7.302, 6.478, 20.616], [2.043, 5.357, 18.966], [3.797, 9.199, 20.806], [9.047, 3.628, 22.626], [5.452, 3.639, 16.604], [10.006, 4.394, 12.973], [3.8, 7.73, 22.199], [0.284, 5.805, 17.957], [0.298, 7.733, 22.206], [9.049, 5.069, 21.102], [2.222, 0.0, 18.94], [5.55, 1.185, 22.558], [7.299, 7.73, 22.202], [3.798, 1.224, 20.607], [8.958, 10.403, 18.969], [7.301, 9.197, 20.808], [5.55, 6.435, 22.572], [8.36, 5.997, 15.159], [0.297, 2.481, 22.196], [1.442, 2.791, 14.718], [5.55, 10.313, 21.089], [0.301, 6.48, 20.621], [9.047, 8.88, 22.63], [2.047, 10.316, 21.095], [5.546, 3.627, 22.619], [7.425, 6.02, 18.359], [10.232, 5.802, 14.445], [3.816, 7.989, 17.865], [9.104, 5.223, 19.023], [2.047, 1.189, 22.563], [9.047, 10.317, 21.096], [7.32, 1.156, 18.49], [2.052, 5.07, 21.096], [0.162, 2.262, 12.49], [9.045, 1.186, 22.569], [1.885, 0.398, 13.273], [5.576, 5.312, 18.926], [3.622, 10.087, 14.711], [1.443, 4.907, 12.418], [8.307, 4.021, 14.136], [7.016, 5.084, 16.582], [9.073, 9.052, 17.262], [7.824, 7.837, 14.692], [1.739, 6.837, 14.33], [0.105, 1.731, 18.353], [1.092, 8.337, 12.96], [8.597, 2.43, 17.985]]}, "structure_after_r2SCAN": {"cell_angstrom": [10.5, 10.5, 28.0], "elements": "O Si O Si O O Si Si O Si O Si O O O O Si O O O O Si Si O O O Si O O O O O Si O O O O Si O O O O Si O O Si Si Si O O O Si O O Si O O O O O O Si Si O O O O O Si Si Si Si O O O O O Hf O Hf O Hf O O O O Hf O O O Hf O O O Hf Hf O O O O O Hf O O O Hf O O O O O Hf Hf Hf Hf Hf Hf O O Hf O O O O Hf Hf O Hf O O Hf O Hf O O O O Hf Hf Hf O O O O Dy O O O Dy O Dy Dy O O", "tags": "1100011110000011101010000110011010101000100101000000110010011111111111001212111211112212122112111112212212221221121221222122121222221111221212111111111111", "positions_angstrom": [[4.004, 7.142, 13.134], [6.787, 2.154, 11.255], [5.775, 4.204, 5.63], [0.482, 7.724, 6.274], [7.397, 4.171, 7.64], [2.585, 3.634, 10.031], [5.662, 10.071, 11.155], [4.1, 6.514, 11.651], [3.871, 1.978, 16.217], [7.151, 4.893, 6.194], [1.87, 5.605, 8.509], [2.647, 4.184, 8.52], [4.549, 8.046, 6.532], [10.038, 4.964, 7.505], [6.889, 2.514, 9.698], [7.446, 5.197, 9.997], [6.537, 6.49, 9.811], [0.224, 9.252, 5.729], [7.645, 7.667, 9.767], [6.677, 8.81, 7.644], [5.545, 1.14, 11.532], [1.114, 0.074, 6.182], [10.056, 5.0, 5.874], [2.691, 8.866, 8.435], [0.391, 0.531, 7.55], [2.794, 2.453, 12.313], [2.659, 3.921, 11.616], [0.072, 7.45, 7.849], [1.223, 1.496, 5.401], [10.065, 6.007, 9.933], [10.035, 10.121, 11.998], [8.544, 4.627, 5.37], [2.966, 8.764, 10.024], [0.797, 4.043, 5.394], [6.505, 3.505, 12.074], [3.434, 2.932, 5.685], [6.837, 10.075, 10.023], [5.918, 7.465, 7.163], [4.088, 4.281, 7.784], [10.306, 6.548, 5.392], [6.447, 5.484, 13.871], [8.363, 1.619, 7.735], [0.286, 5.98, 8.53], [9.44, 3.699, 10.976], [2.669, 10.062, 6.235], [1.63, 1.76, 13.214], [9.507, 0.617, 8.358], [7.537, 9.067, 8.99], [5.611, 6.534, 8.455], [2.092, 7.518, 6.222], [8.942, 9.605, 8.462], [4.738, 3.371, 6.588], [8.128, 1.43, 11.841], [9.894, 1.148, 9.856], [7.131, 2.637, 8.125], [1.788, 3.089, 7.647], [8.882, 5.752, 12.218], [5.706, 2.26, 7.358], [6.842, 6.506, 6.226], [5.84, 2.93, 14.578], [3.146, 7.221, 10.55], [9.648, 1.098, 11.442], [6.694, 3.871, 13.628], [5.661, 6.735, 11.173], [3.928, 4.914, 11.763], [1.736, 9.456, 10.795], [5.956, 9.213, 12.49], [4.322, 9.549, 10.423], [0.987, 9.438, 12.241], [8.9, 5.188, 10.708], [1.808, 2.898, 6.01], [3.081, 8.616, 6.87], [0.352, 3.408, 17.184], [2.106, 8.321, 22.484], [5.689, 1.902, 18.074], [5.607, 8.319, 22.48], [2.296, 8.276, 15.329], [2.197, 3.316, 16.43], [0.637, 7.406, 17.844], [3.858, 1.922, 22.047], [2.262, 2.092, 18.137], [3.817, 0.874, 18.212], [7.211, 9.877, 16.767], [9.091, 6.249, 16.889], [3.86, 3.391, 20.656], [7.359, 3.39, 20.665], [6.204, 7.549, 13.63], [2.116, 5.878, 22.429], [4.021, 4.496, 16.697], [0.356, 3.394, 20.668], [7.356, 1.917, 22.051], [1.698, 5.355, 16.196], [5.482, 9.899, 18.815], [9.106, 5.877, 22.436], [3.839, 5.679, 18.348], [1.933, 8.742, 17.289], [3.835, 9.954, 16.704], [6.931, 7.404, 17.848], [5.304, 8.367, 15.145], [2.11, 3.07, 22.476], [7.361, 0.665, 20.465], [5.581, 8.698, 17.206], [3.865, 5.919, 20.47], [0.349, 0.668, 20.47], [0.383, 9.943, 16.777], [5.61, 4.508, 20.953], [0.354, 8.64, 20.671], [7.36, 5.918, 20.474], [2.127, 4.827, 18.814], [3.855, 8.639, 20.664], [9.105, 3.068, 22.484], [5.492, 3.192, 16.533], [9.986, 4.16, 12.91], [3.858, 7.17, 22.057], [0.331, 5.336, 17.908], [0.356, 7.173, 22.064], [9.107, 4.509, 20.96], [2.269, -0.502, 18.821], [5.608, 0.625, 22.416], [7.357, 7.17, 22.061], [3.856, 0.664, 20.465], [9.006, 9.883, 18.827], [7.359, 8.637, 20.666], [5.608, 5.875, 22.43], [8.363, 5.672, 15.124], [0.355, 1.921, 22.054], [1.51, 2.477, 14.627], [5.608, 9.753, 20.947], [0.359, 5.92, 20.479], [9.105, 8.321, 22.488], [2.105, 9.757, 20.953], [5.604, 3.067, 22.477], [7.461, 5.549, 18.27], [10.235, 5.505, 14.398], [3.856, 7.512, 17.725], [9.138, 4.708, 18.892], [2.105, 0.629, 22.421], [9.105, 9.757, 20.954], [7.378, 0.663, 18.358], [2.11, 4.51, 20.954], [0.168, 2.031, 12.431], [9.103, 0.626, 22.428], [1.869, 0.118, 13.183], [5.62, 4.777, 18.782], [3.633, 9.663, 14.601], [1.459, 4.685, 12.418], [8.296, 3.75, 14.034], [7.054, 4.647, 16.474], [9.103, 8.608, 17.07], [7.887, 7.552, 14.686], [1.755, 6.466, 14.252], [0.16, 1.22, 18.229], [1.008, 8.049, 12.945], [8.655, 1.923, 17.83]]}, "notes_on_the_results": {"known_limit": "Where our DFT code holds a lanthanide's 4f shell in the core, it uses pslibrary's PAW files with an added f projector. That projector was set by agreement with VASP, so a repeat in VASP isn't wholly independent. "}, "run_times": ["melt and quench of 2 cells with the learned potential PET-MAD, 64 runs (154 atoms): 2,453 to 8,651 s each on 4 vCPUs (AMD EPYC, Intel Xeon).", "r²SCAN relaxation in our DFT code, 128 runs (154 atoms): 119 to 1,497 s each on 16 vCPUs (AMD EPYC, Intel Xeon).", "HSE06 single point in our DFT code, 4 runs (154 atoms): 420 to 805 s each on 16 vCPUs (AMD EPYC, Intel Xeon)."]}